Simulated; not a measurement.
{"formula": "Y3ScZn2", "space_group": "Pmc2_1", "property": "plasma frequency and Fermi velocity", "method": {"name": "r²SCAN", "program": "The DFT code and BoltzTraP2 26.3.1", "known_error": "In our tests on 28 metals, its plasma frequencies missed the measured ones by 13% in the median and were mostly too high, most of all in the magnets Fe and FeSn, at 1.7 and 2.6 times the measured."}, "notes": ["BoltzTraP2 interpolated the bands from 830 irreducible k-points. The sums over the Fermi surface are at 300 K, without spin–orbit coupling. The plasma frequency is Drude's, unscreened. All electrons are taken to have one mean free path λ, which isn't calculated. Correlations that make electrons heavier are left out."], "values": {"plasma_frequency_eV": 1.31, "rms_fermi_velocity_1e5_m_per_s": 2.43, "resistivity_times_mean_free_path_1e-16_ohm_m2": 75.1, "lowest_plasma_frequency_eV": 1.17, "highest_plasma_frequency_eV": 1.46, "resistivity_times_mean_free_path_along_best_axis_1e-16_ohm_m2": 59.3, "resistivity_times_mean_free_path_along_worst_axis_1e-16_ohm_m2": 102}, "structure": {"cell": {"a": 5.01, "b": 8.972, "c": 6.528}, "sites": [["Y", "2a", 0, 0.0548, 0], ["Y", "2a", 0, 0.3395, 0.3344], ["Y", "2b", 0.5, 0.1821, 0.6793], ["Sc", "2b", 0.5, 0.4426, 0.0265], ["Zn", "2a", 0, 0.3457, 0.7937], ["Zn", "2b", 0.5, 0.1556, 0.229]], "relaxed_in": "r²SCAN", "starting_structure": "a calculated one from the Alexandria database"}, "ground_state": {"method": "r²SCAN", "program": "dft", "energy_above_hull_meV_per_atom": 14, "magnetic_order": "none"}, "notes_on_the_results": {"notes": ["The plasma frequency is 1.46 eV along c, 1.29 along a and 1.17 along b, with a root mean square of 1.31. On their own k-mesh, these sums have 0.27 states per eV and atom at the Fermi level.", "The resistivity times λ is 59.3 × 10⁻¹⁶ Ω m² along c, 75.2 along a and 102 along b, with a harmonic mean of 75.1."]}, "run_times": {"this_property": ["r²SCAN single point with band energies, 7 runs (12 atoms, 160 k-points): from 21 s (bands at 132 k-points) to 51 s (bands at 830 k-points) on 16 vCPUs, summing to 3.6 min.", "BoltzTraP2, band interpolation and Boltzmann transport, 4 runs (12 atoms): from 3 s (9 bands, 60 irreducible k-points) to 4 s (8 bands, 830 irreducible k-points) on 4 vCPUs (AMD EPYC), summing to 13 s.", "Together these used 58 vCPU-minutes."]}}